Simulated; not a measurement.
{"formula": "SrMgPd", "space_group": "Pnma", "property": "vacancy", "of": {"defect": "Pd vacancy", "charge": 0}, "method": {"name": "r²SCAN supercell, relaxed in a fixed cell", "program": "dft", "known_error": "In 25 pure metals the vacancy's energy was 0.3 eV from the measured one on average and up to 1.1 eV off; no alloy or metallic compound was checked, and of magnetic compounds only two oxides, whose O vacancies were 0.3 and 0.9 eV too high."}, "notes": ["It is in a supercell of 48 atoms that repeats every 11.7 Å.", "In the compound the chemical potential of Pd is at most its element's, and wherever it is lower, the vacancy costs less by as much."], "values": {"formation_energy_with_its_atom_put_in_its_element_eV": 1.75, "the_same_with_no_atom_moved_eV": 1.87, "element_as": "fcc Pd (space group Fm-3m, ferromagnetic in r²SCAN, unlike the real metal; the moments lower that metal by about 10 meV per Pd atom)", "change_of_net_moment_muB": 0.0}, "structure": {"cell": {"a": 7.646, "b": 4.453, "c": 8.794}, "sites": [["Sr", "4c", 0.0292, 0.25, 0.1782], ["Mg", "4c", 0.135, 0.25, 0.5593], ["Pd", "4c", 0.2797, 0.25, 0.8814]], "relaxed_in": "r²SCAN", "starting_structure": "a calculated one from the Materials Cloud three-dimensional crystals database, as copied in the data set Massive Atomic Diversity"}, "ground_state": {"method": "r²SCAN", "program": "dft", "energy_above_hull_meV_per_atom": 0, "magnetic_order": "none"}, "notes_on_the_results": {"notes": ["Relaxing moves the nearest atoms: 4 Mg by 0.08 to 0.18 Å outwards; 5 Sr by 0.03 Å outwards on average.", "A learned potential (PET-OMat) gave DFT its first guess, and found no other low minimum by pushing the atoms around this vacancy."]}, "run_times": {"this_property": ["The learned potential PET-OMat, relaxations of a supercell with a vacancy (47 atoms, 1 defect position): 28 s on 16 vCPUs (AMD EPYC).", "r²SCAN relaxation in a fixed cell, 2 runs (16 k-points): 35 s (48 atoms, 3 steps) and 40 s (47 atoms, 4 steps) on 16 vCPUs (AMD EPYC).", "r²SCAN single point, 5 runs: from 15 s (12 atoms, 500 k-points) to 2.6 min (47 atoms, 16 k-points, spin-polarised) on 16 vCPUs (AMD EPYC), summing to 7.6 min.", "r²SCAN single point (12 atoms, 64 k-points): 12 s on 4 vCPUs (AMD EPYC).", "Together these used 2.5 vCPU-hours.", "Its runs, timed or not, include those on the perfect crystal, but not any shared ones behind its element's energy."]}}